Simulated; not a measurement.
{"formula": "PdF2", "space_group": "P3_121", "property": "magnetic ground state among collinear orders", "method": {"name": "r²SCAN", "program": "dft", "known_error": "On insulators without a U in our tests, it told rightly whether a magnet has a net moment or is an antiferromagnet in 124 of 135, missed measured ordered moments by 0.4 μB on average, and gave an order to 9 of 22 that really have none. Its competing phases and elements may have used any of our builds. Put on one zero, their energies agreed within 0.13 meV per atom in nine of ten, but about one magnetic run in fifty ended in another state."}, "caution": "Some of these results are doubtful; see the notes after them.", "values": {"magnetic_order": "none", "kind_of_order_is_decided_in_this_method": true, "net_moment_μB_per_formula_unit": 0.0}, "structure": {"cell": {"a": 4.474, "c": 7.897}, "sites": [["Pd", "3a", 0.4397, 0, "1/3"], ["F", "6c", 0.2045, 0.5332, 0.4368]], "relaxed_in": "r²SCAN", "starting_structure": "a calculated one from the Open Quantum Materials Database"}, "ground_state": {"method": "r²SCAN", "program": "dft", "energy_above_hull_meV_per_atom": 83}, "notes_on_the_results": {"notes": ["The crystal lies 83 meV per atom above another structure of this formula, a measured one (COD 1008246) in space group Pa-3.", "Another structure of this formula, a measured one (COD 2310524) in space group P4_2/mnm, lies 81 meV per atom below the crystal.", "No moments survive from a start with parallel spins.", "In our tests on compounds of Rh, Ir, Pd, Pt or Au with oxygen or a halogen, so narrow a gap in r²SCAN was typically 45 to 65% narrower than HSE06's, which may itself be too wide."]}}